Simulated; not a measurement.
{"formula": "Y0.5Ca0.5TiO3", "space_group": "Pnma", "property": "random alloy", "of": {"alloy": "Y1-xCaxTiO3", "x": 0.5}, "method": {"name": "r²SCAN+U (U = 1.4 eV on Ti) on a special quasirandom cell of 80 atoms, at 0 K and without the entropy of mixing; the gap is HSE06's without spin–orbit coupling, from that cell's highest filled level to its lowest empty one", "program": "The DFT code, and icet 4.0 for the arrangement", "known_error": "In our tests on seven magnetic oxides of Ti or V, HSE06's gap was 0.9 to 2.2 eV wider than the measured one."}, "notes": ["The gap is that of one small arrangement, whose outermost levels may lie on a few atoms, so it can differ in a larger cell.", "HSE06 can hold up the moments of an open d shell, and open a false gap in a compound that is really a metal, or make a real gap far too wide.", "r²SCAN+U can choose the wrong magnetic order for an end member, or give one to a crystal that really has none.", "The distances are means over each shared site's 8 nearest atoms.", "The formation energy is relative to fcc Ca, hcp Y (ferromagnetic in r²SCAN, unlike the real metal; the moments lower that metal by about 40 meV per Y atom), Ti's fitted energy and O₂'s fitted energy."], "caution": "Some of these results are doubtful; see the notes after them.", "values": {"band_gap_eV": 1.23, "mixing_energy_meV_per_atom": -2.8, "interaction_parameter_eV_per_shared_site": -0.056, "formation_energy_eV_per_atom": -3.527, "net_spin_moment_μB_per_atom": 0.1, "mean_sizes_of_spin_moments_in_atomic_spheres_μB": {"Ti": 0.35}, "density_g_per_cm3": 4.66, "volume_Å3_per_atom": 11.42, "volume_above_vegards_law_percent": 0.2, "mean_nearest_neighbour_distances_Å": {"Y–O": 2.43, "Ca–O": 2.51}}, "structure": {"cell": {"a": 5.573, "b": 7.643, "c": 5.361}, "sites": [[{"Y": 0.5, "Ca": 0.5}, "4c", 0.0598, 0.25, 0.4846], ["Ti", "4a", 0, 0, 0], ["O", "4c", 0.4685, 0.25, 0.6002], ["O", "8d", 0.2003, 0.5516, 0.6988]], "relaxed_in": "r²SCAN+U", "starting_structure": "one between the relaxed YTiO3 and CaTiO3, both begun in the structure of YTiO3, which is a measured one from the Crystallography Open Database"}, "ground_state": {"method": "r²SCAN+U", "program": "dft", "energy_above_hull_meV_per_atom": 0}, "notes_on_the_results": {"notes": ["The cell's spins were started in the ferromagnetic order that was found for YTiO3, with its ions' orbitals filled as in the end members. No other start was tried, so a lower state may exist, and a real alloy's spins may be disordered. The mixing energy is taken from each end member's own lowest state, which for CaTiO3 has no moments.", "A U can give moments to a compound with one d electron that really has none, as it does the metal SrVO₃, and VO₂, whose ions really pair. An end member here has similarly small moments, so the alloy's values may share that doubt.", "The structure is the supercell's average, in YTiO3's symmetry, and the atoms lie up to 0.15 Å from its sites. A learned potential took the relaxation's first steps, and DFT finished it.", "Another structure of this formula, one from the Materials Project in space group Pc, lies 1 meV per atom above the crystal, which counts as a tie, and has nearly the same volume."]}, "run_times": {"this_property": ["r²SCAN+U single point, 13 runs (spin-polarised): from 8 s (20 atoms, 36 k-points) to 36 s (20 atoms, 180 k-points) on 16 vCPUs, summing to 4.3 min.", "r²SCAN+U single point, 18 runs: from 7 s (20 atoms, 24 k-points, spin-polarised, light settings) to 7.1 min (40 atoms, 100 k-points, spin-polarised) on 4 vCPUs, summing to 15 min.", "r²SCAN+U search for the lowest filling of the orbitals, 2 runs (20 atoms, 18 k-points, spin-polarised, light settings): 13 to 68 s each on 4 vCPUs (Intel Xeon 6975P-C).", "r²SCAN+U relaxation (20 atoms, 90 k-points, spin-polarised, 8 steps): 5 s on one H100 GPU.", "r²SCAN+U single point with band energies, 2 runs (20 atoms, 200 k-points, spin-polarised): 33 s (bands at 15 k-points) and 73 s (bands at 72 k-points) on 4 vCPUs.", "r²SCAN+U single point with band energies (20 atoms, 200 k-points, bands at 10 k-points, spin-polarised): 16 s on 16 vCPUs (Intel Xeon).", "The learned potential PET-MAD, first guess at the structure, which DFT may not use (20 atoms): 15 s on 4 vCPUs (AMD EPYC).", "r²SCAN+U single point, 3 runs (20 atoms): from 17 s (36 k-points, spin-polarised) to 19 s (200 k-points) on 4 vCPUs (AMD EPYC), summing to 55 s.", "r²SCAN+U single point (80 atoms, 48 k-points, spin-polarised): 11 min on 16 vCPUs (AMD EPYC).", "r²SCAN+U relaxation, 2 runs (20 atoms, 36 k-points, 5 steps): 18 to 19 s each on 4 vCPUs (AMD EPYC).", "r²SCAN+U relaxation (80 atoms, 3×3×3 k-mesh, spin-polarised, 6 steps): 7.8 min on 16 vCPUs (AMD EPYC).", "r²SCAN+U single point with band energies, 4 runs: from 12 s (20 atoms, 200 k-points, bands at 36 k-points) to 17 min (80 atoms, 48 k-points, bands at 119 k-points, spin-polarised) on 16 vCPUs (AMD EPYC), summing to 28 min.", "The learned potential PET-OMat, relaxations of the shaken end members, with the choice of their supercell (80 atoms): 62 s on 4 vCPUs (AMD EPYC).", "icet and the learned potential PET-OMat, search for a special quasirandom structure, and its relaxation to start DFT from (80 atoms): 43 s on 4 vCPUs (AMD EPYC).", "r²SCAN+U relaxation, unconverged, 4 runs (80 atoms, 3×3×3 k-mesh, spin-polarised): from 14 min to 21 min (both of those: 6 steps) on 16 vCPUs (AMD EPYC), summing to 70 min.", "HSE06 single point (80 atoms, 8 k-points, spin-polarised): 5.7 min on 32 vCPUs (Intel Xeon).", "Together these used 37 vCPU-hours and 5 s of an H100.", "Its runs, timed or not, include those on its pure end members."]}}